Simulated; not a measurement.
{"title": "The residual resistivity of RhAl (CsCl type) with Ru on sites of Rh, 11.8 for each 100 of all its sites, which is 24% of its Rh sites", "composition, at.%": {"Rh": 38.2, "Al": 50.0, "Ru": 11.8}, "the perfect crystal": "RhAl (CsCl type), Pm-3m (221)", "series": ["The residual resistivity of RhAl (CsCl type) with Ru on sites of Rh", "The residual resistivity of RhAl (CsCl type) with defects, about 12 for each 100 of all the crystal's sites", "The residual resistivity of aluminides with Ru on sites of the other element, about 12 for each 100 of all the crystal's sites"], "method": "The Kubo–Greenwood formula, summed by our own script on the levels and velocities of plane-wave PAW DFT in VASP 6.6.1, in r²SCAN, PBEsol and LDA, all on structures that PBEsol relaxed at 400 eV on 2×2×2 k-points. Each method has one self-consistent run on each cell, on 8 other inequivalent k-points, at 400 eV, with a Gaussian smearing of 0.1 eV and the PBE PAW datasets Al, Ru and Rh. The runs have no spin, and no moments were tried. A periodic cell conducts perfectly by itself, so each one's conductivity, as a mean over directions, was summed with an added scattering rate η of 0.1 to 0.5 eV (a Lorentzian's half width), and fitted to 1/(ρ + aη) + cη. The result is the cells' mean ρ, and the extrapolation is our own. The atoms are at rest, so it leaves out phonons, as well as grain boundaries, surfaces, spin–orbit coupling and localisation beyond the cell.", "structures found by": "Three supercells of different shapes each had 106 Rh and 106 Al sites. In each, 25 random Rh atoms were replaced by Ru. Each cell was shaken and relaxed on the learned potential PET-MAD, and PBEsol then relaxed its atoms and its cell. The disorder is frozen in, and wasn't annealed. We didn't calculate whether the crystal would hold so much, or would hold it in this form, so a real film may instead have other defects, clusters or a second phase.", "our tests": "We compared about 680 of our results with about 3 defects for each 100 sites, in PBEsol, with the dilute limit by another method and program, which they needn't match exactly. In hosts with ample carriers, about 530 defects with no spin gave a median of 0.99 times that limit, with four fifths between 0.78 and 1.22 times, and all between 0.3 and 2.5. Another 70 weak scatterers, whose limit is under 5 µΩ·cm, gave 0.8 to 2.3 times, and 34 that were run with spin 0.2 to 1.9. In semimetals and other hosts with few carriers, 46 gave 0.1 to 3.3 times. That leaves out the cases that we call unresolved and ten whose guests lay in another place, and no larger amount was compared. The functionals share these errors, so their spread is no bound on them.", "lab check": "This method narrowly passed its lab check on crystals. r²SCAN (or PBEsol, for three with moments) was off by a factor of 1.32 on average, where our limit for passing is 1.35, against the measured residual resistivities of 21 crystals with 2 to 26% of vacancies or solutes. It gave 0.6 to 1.3 times the measured value, but 3.5 times for one nitride whose perfect crystal is unstable. It put in the right order all ten pairs that differ only in amount, and whose measured values differ by over 20%. None had interstitials or exchanged atoms, and none was of NiAl, TiN, Ru, Mo, Rh or Ir.", "doubts": ["Some of these results are doubtful; see the notes after them."], "results": {"r²SCAN": {"the residual resistivity, in µΩ·cm": 8.8, "the same from each cell alone, µΩ·cm": [9.8, 10.4, 6.1], "the same from η of 0.2 to 0.6 eV, µΩ·cm": 12.1, "the same for the perfect crystal, which should give zero, µΩ·cm": 0.7, "states at the Fermi level, per eV and atom": 0.16, "the perfect crystal's states there": 0.23}, "PBEsol": {"the residual resistivity, in µΩ·cm": 8.9, "the same from each cell alone, µΩ·cm": [9.8, 10.8, 6.0], "the same from η of 0.2 to 0.6 eV, µΩ·cm": 12.5, "the same for the perfect crystal, which should give zero, µΩ·cm": 0.7, "states at the Fermi level, per eV and atom": 0.17, "the perfect crystal's states there": 0.25}, "LDA": {"the residual resistivity, in µΩ·cm": 8.9, "the same from each cell alone, µΩ·cm": [9.8, 10.7, 6.1], "the same from η of 0.2 to 0.6 eV, µΩ·cm": 12.4, "the same for the perfect crystal, which should give zero, µΩ·cm": 0.7, "states at the Fermi level, per eV and atom": 0.17, "the perfect crystal's states there": 0.25}}, "the methods' range, as % of their mean": 1, "the resistivity over the number of defects for each 100 of all the sites, µΩ·cm": {"r²SCAN": 0.75, "PBEsol": 0.75, "LDA": 0.75}, "the relaxed cells, in PBEsol": {"density, g/cm³": 8.2, "the perfect crystal's density, g/cm³": 8.22, "swelling over the perfect crystal with as many sites, % by volume (unsure by 0.5 points or more)": 0.0, "the largest principal strain of any cell against the perfect crystal, at equal volumes, % (unsure by up to 2 points)": 0.2, "rms move of the atoms from their sites, Å": 0.03, "shortest and typical distance from an atom of the first element to the nearest of the second, Å": {"Ru–Ru": [2.98, 3.01], "Ru–Rh": [2.95, 2.97], "Ru–Al": [2.52, 2.54], "Rh–Rh": [2.93, 2.95], "Rh–Al": [2.53, 2.56], "Al–Al": [2.86, 2.94]}}, "the first cell": {"vectors, Å": [[0.003, -11.899, 5.946], [2.963, -5.942, -11.875], [14.849, 2.973, 2.977]], "atoms, Å": [["Al", 4.43, -10.4, -7.39], ["Al", 4.44, -16.35, -4.44], ["Al", 4.42, -13.39, -4.45], ["Al", 4.44, -13.4, -1.48], ["Al", 4.44, -10.41, -4.47], ["Al", 4.45, -10.41, -1.48], ["Al", 4.47, -10.41, 1.51], ["Al", 4.48, -10.42, 4.46], ["Al", 4.45, -7.43, -7.39], ["Al", 4.45, -7.41, -4.48], ["Al", 4.45, -7.41, -1.49], ["Al", 4.48, -7.41, 1.51], ["Al", 4.49, -7.43, 4.47], ["Al", 4.45, -4.46, -7.4], ["Al", 4.44, -4.47, -4.47], ["Al", 4.44, -4.45, -1.49], ["Al", 4.47, -4.46, 1.51], ["Al", 7.42, -10.4, -7.4], ["Al", 4.46, -13.4, 1.5], ["Al", 4.46, -1.51, -1.49], ["Al", 4.46, -1.5, 1.49], ["Al", 7.44, -16.35, -4.46], ["Al", 7.44, -13.39, -4.45], ["Al", 7.42, -13.4, -1.47], ["Al", 7.41, -10.41, -4.45], ["Al", 7.42, -10.42, -1.49], ["Al", 7.41, -10.42, 1.51], ["Al", 7.41, -10.42, 4.47], ["Al", 7.39, -7.43, -7.38], ["Al", 7.39, -7.43, -4.48], ["Al", 7.42, -7.43, -1.48], ["Al", 7.42, -7.41, 1.51], ["Al", 7.42, -7.42, 4.47], ["Al", 10.38, -13.37, -4.45], ["Al", 7.41, -4.44, -7.39], ["Al", 7.4, -4.44, -4.49], ["Al", 7.4, -4.45, -1.47], ["Al", 7.4, -4.45, 1.5], ["Al", 10.4, -10.42, -7.4], ["Al", 7.4, -13.4, 1.48], ["Al", 7.39, -1.5, -1.47], ["Al", 7.41, -1.5, 1.49], ["Al", 10.4, -7.43, -7.4], ["Al", 7.42, -10.41, 7.43], ["Al", 10.37, -13.38, -1.48], ["Al", 10.39, -10.44, -4.44], ["Al", 10.37, -10.42, -1.49], ["Al", 10.39, -10.42, 1.5], ["Al", 10.4, -10.43, 4.48], ["Al", 10.39, -7.43, -4.44], ["Al", 10.39, -7.43, -1.49], ["Al", 10.4, -7.43, 1.49], ["Al", 10.4, -7.41, 4.49], ["Al", 13.38, -13.35, -4.46], ["Al", 10.39, -4.44, -7.41], ["Al", 10.38, -4.44, -4.47], ["Al", 10.4, -4.45, -1.48], ["Al", 10.42, -4.44, 1.49], ["Al", 10.43, -4.46, 4.49], ["Al", 10.37, -1.5, -4.46], ["Al", 10.4, -1.5, -1.46], ["Al", 10.43, -1.51, 1.48], ["Al", 13.39, -7.45, -7.4], ["Al", 10.41, 1.47, 1.47], ["Al", 13.39, -13.38, -1.48], ["Al", 13.39, -10.44, -4.46], ["Al", 13.37, -10.43, -1.49], ["Al", 13.36, -10.41, 1.5], ["Al", 13.35, -10.44, 4.48], ["Al", 13.39, -7.43, -4.44], ["Al", 13.37, -7.42, -1.49], ["Al", 13.37, -7.43, 1.49], ["Al", 13.36, -7.42, 4.47], ["Al", 13.34, -7.42, 7.43], ["Al", 13.38, -4.44, -7.41], ["Al", 13.41, -4.43, -4.44], ["Al", 13.38, -4.44, -1.5], ["Al", 13.34, -4.43, 1.49], ["Al", 13.33, -4.44, 4.48], ["Al", 16.3, -10.41, -4.44], ["Al", 13.39, -1.51, -4.45], ["Al", 13.35, -1.5, -1.47], ["Al", 13.32, -1.51, 1.48], ["Al", 13.35, -1.5, 4.49], ["Al", 13.35, 1.46, 1.47], ["Al", 16.33, -4.46, -7.39], ["Al", 16.33, -13.38, -1.47], ["Al", 16.34, -10.43, -1.48], ["Al", 16.34, -10.42, 1.49], ["Al", 1.5, -13.4, 1.51], ["Al", 16.32, -7.43, -4.43], ["Al", 16.32, -7.43, -1.49], ["Al", 1.49, -10.4, -1.48], ["Al", 1.49, -10.4, 1.49], ["Al", 1.49, -10.42, 4.46], ["Al", 16.32, -4.44, -4.43], ["Al", 16.33, -4.42, -1.5], ["Al", 1.5, -7.41, -1.49], ["Al", 1.49, -7.42, 1.5], ["Al", 4.44, -13.37, -7.4], ["Al", 16.33, -1.5, -4.44], ["Al", 1.51, -4.48, -4.45], ["Al", 1.51, -4.46, -1.5], ["Al", 1.47, -4.45, 1.51], ["Al", 1.49, -1.51, -1.5], ["Al", 4.43, -7.45, -10.38], ["Ru", 2.97, -14.87, -2.96], ["Ru", 2.96, -11.91, -5.93], ["Ru", 2.96, -8.92, -8.9], ["Ru", 2.97, -5.94, -5.96], ["Ru", 2.98, -5.96, -2.95], ["Ru", 2.97, -2.96, -2.97], ["Ru", 5.94, -11.9, 2.98], ["Ru", 5.94, -8.95, -5.92], ["Ru", 5.95, -8.93, 5.94], ["Ru", 5.96, -5.94, -5.95], ["Ru", 5.94, -5.94, 2.98], ["Ru", 5.91, -2.94, -5.95], ["Ru", 5.93, -2.98, 0.02], ["Ru", 8.89, -11.89, -2.95], ["Ru", 8.92, -2.96, -5.93], ["Ru", 11.86, -11.89, -5.93], ["Ru", 11.91, -5.97, 5.93], ["Ru", 11.87, -3.01, -0.02], ["Ru", 11.88, -2.98, 2.98], ["Ru", 11.87, 0.0, -0.01], ["Ru", 14.85, -11.91, -2.94], ["Ru", 14.84, -8.9, -5.9], ["Ru", 14.83, -5.95, -2.94], ["Ru", 14.85, -2.96, -5.96], ["Ru", 14.82, -2.94, -2.94], ["Rh", 0.02, -5.96, 2.98], ["Rh", 14.85, 2.95, 2.94], ["Rh", 2.98, -14.9, -5.96], ["Rh", 2.95, -11.88, -2.95], ["Rh", 2.96, -11.87, 0.01], ["Rh", 2.96, -11.88, 2.98], ["Rh", 2.96, -8.92, -5.92], ["Rh", 2.97, -8.93, -2.95], ["Rh", 2.98, -8.91, 0.02], ["Rh", 2.98, -8.91, 2.98], ["Rh", 2.99, -5.94, -8.93], ["Rh", 2.97, -5.95, 0.04], ["Rh", 2.97, -5.95, 2.99], ["Rh", 2.94, -2.94, -5.94], ["Rh", 2.95, -2.98, 0.03], ["Rh", 2.96, -0.01, 0.0], ["Rh", 5.93, -14.88, -5.94], ["Rh", 5.94, -14.87, -2.99], ["Rh", 5.93, -11.93, -5.93], ["Rh", 5.92, -11.9, -2.96], ["Rh", 5.92, -11.87, -0.01], ["Rh", 5.94, -8.92, -8.9], ["Rh", 5.93, -8.92, -2.95], ["Rh", 5.94, -8.91, 0.0], ["Rh", 5.95, -8.92, 2.96], ["Rh", 5.95, -5.94, -8.93], ["Rh", 5.96, -5.95, -2.95], ["Rh", 5.94, -5.96, 0.0], ["Rh", 5.95, -2.99, -2.97], ["Rh", 5.94, -2.96, 3.01], ["Rh", 5.93, -0.01, 0.02], ["Rh", 8.91, -14.88, -2.96], ["Rh", 8.89, -11.88, -5.92], ["Rh", 8.9, -11.87, 0.03], ["Rh", 8.91, -11.91, 2.99], ["Rh", 8.93, -8.91, -5.91], ["Rh", 8.9, -8.9, -2.96], ["Rh", 8.9, -8.91, 0.02], ["Rh", 8.93, -8.92, 2.98], ["Rh", 8.92, -8.94, 5.94], ["Rh", 8.91, -5.95, -8.89], ["Rh", 8.94, -5.95, -5.93], ["Rh", 8.9, -5.94, -2.96], ["Rh", 8.91, -5.95, 0.0], ["Rh", 8.93, -5.94, 2.96], ["Rh", 8.9, -2.98, -2.95], ["Rh", 8.89, -2.98, 0.01], ["Rh", 8.9, -2.97, 2.99], ["Rh", 8.89, -0.01, 0.02], ["Rh", 11.89, -14.88, -2.97], ["Rh", 11.87, -11.91, -2.94], ["Rh", 11.87, -11.89, 0.01], ["Rh", 11.87, -11.9, 2.95], ["Rh", 11.86, -8.9, -5.91], ["Rh", 11.87, -8.92, -2.95], ["Rh", 11.87, -8.93, 0.0], ["Rh", 11.88, -8.93, 2.97], ["Rh", 11.89, -8.94, 5.93], ["Rh", 11.87, -5.94, -8.9], ["Rh", 11.89, -5.94, -5.93], ["Rh", 11.85, -5.94, -2.98], ["Rh", 11.88, -5.98, -0.01], ["Rh", 11.89, -5.97, 2.95], ["Rh", 11.88, -2.96, -5.95], ["Rh", 11.85, -2.97, -3.0], ["Rh", 11.88, 0.01, 2.98], ["Rh", 14.85, -14.89, -2.98], ["Rh", 14.84, -11.87, 0.04], ["Rh", 14.83, -11.87, 3.0], ["Rh", 14.83, -8.93, -2.92], ["Rh", 14.84, -8.91, 0.03], ["Rh", 14.84, -8.92, 2.99], ["Rh", 14.85, -8.93, 5.94], ["Rh", 14.84, -5.93, -5.93], ["Rh", 14.85, -5.95, 0.04], ["Rh", 14.86, -5.94, 2.98], ["Rh", 14.88, -5.96, 5.94], ["Rh", 14.85, -2.98, 0.03], ["Rh", 14.87, -2.97, 2.98], ["Rh", 14.84, -0.01, 0.01], ["Rh", 14.84, -0.02, 2.96]]}, "notes_on_the_results": {"doubts": ["In r²SCAN, PBEsol and LDA the cells differ so much that the value is over 15% unsure.", "In r²SCAN, PBEsol and LDA a higher range of η moves the value by over 20%."]}, "run_times": ["relaxations with the learned potential PET-MAD, and not DFT, 4 runs (212 atoms): 36 to 40 s each on 4 vCPUs (AMD EPYC).", "PBEsol relaxation, in VASP, 4 runs (212 atoms): 643 to 1,313 s each on 32 vCPUs (AMD EPYC).", "r²SCAN single point with optical matrix elements, in VASP, 6 runs (212 atoms): 1,139 to 1,931 s each on 32 vCPUs (AMD EPYC, Intel Xeon).", "PBEsol single point with optical matrix elements, in VASP, 6 runs (212 atoms): 793 to 2,042 s each on 32 vCPUs (AMD EPYC, Intel Xeon).", "LDA single point with optical matrix elements, in VASP, 6 runs (212 atoms): 850 to 1,384 s each on 32 vCPUs (AMD EPYC, Intel Xeon)."]}